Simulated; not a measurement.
{"material": "amorphous Sc₀.₇Si₀.₃O₁N₀.₄₃ on GaN", "family": "amorphous insulators on GaN and silicon carbide", "design": {"channel": "GaN", "host": "Sc", "guest": "Si", "share": 0.3, "nitrogen": 0.3}, "what": "one periodic stack of amorphous Sc₀.₇Si₀.₃O₁N₀.₄₃ and GaN(0001), with two interfaces", "formula": "Ga120Sc35H18N143O57Si15", "method": "Quenched from the melt with the learned potential PET-MAD, and partly relaxed in r²SCAN with the channel's inner planes held. The barriers use this stack's line-up, HSE06 edges for the channel, and dielectric-dependent PBE0 edges for the vibrating glass. The channel is two mirrored halves, whose backs are capped with hydrogen and face each other across a gap.", "check_against_measurements": {"summary": "Barriers for holes were compared with 18 photoemission values from three groups, mostly of simple oxides on GaN. A change of insulator within one group's values was 0.63 eV off, against 1.03 eV for predicting no change, but among the metal oxides alone it was hardly better than predicting no change. Barriers for electrons failed the same check (1.6 eV off, no better than no change), and oxynitrides, the interface's own dipole and the other properties are unchecked.", "properties": {"barrier for holes": {"bar": "missed, with an error in a change of 0.63 eV, where 0.5 was allowed and predicting no change gives 1.03", "least_change_taken_as_resolved": "0.65 eV"}}, "failed": {"barrier for electrons": "an error in a change of 1.63 eV, against a bar of 0.50 and 1.60 for predicting no change"}}, "known_limit": "Against 12 measured cases on GaN and SiC, ten of this method's conduction edges were within about 0.8 eV, as often high as low. MgO's was about 3 eV too low, and that of an oxide of Al and Ti 1.5 eV too high. So a change in the barrier for electrons between insulators was no better than predicting none.", "caveats": ["By our own rule, a cell is partly crystallised if its cations' strongest Bragg peak is over half a perfect crystal's. Glassy ones have 0.15 to 0.4 of it, and some lie between.", "The hybrid's gaps of these glasses can miss those of real films by about 2 eV either way. Silica's is 9.9 eV against a measured 8.9 (Afanas'ev and Stesmans, 2000), and MgO's barriers on GaN are 2.3 eV for holes and 0.1 for electrons, against a measured 1.2 and 2.8 (Supardan and colleagues, 2019)."], "quench_ps": 13.8, "partly_crystallised": false, "strongest_bragg_peak_of_the_cations": 0.231, "barriers_ev": {"electrons": 1.337, "holes": 0.351}, "r2scan_gap_at_one_k_point_ev": 0.68, "largest_force_left_ev_angstrom": 0.067, "structure_from_learned_potential": {"lattice_angstrom": [[9.567, 5.524, 0.0], [-9.567, 5.524, 0.0], [0.0, 0.0, 47.074]], "sites_fractional": [["Ga", 0.0053, 0.5035, 0.5971], ["Ga", 0.1698, 0.8402, 0.5963], ["Ga", 0.0005, 0.002, 0.596], ["Ga", 0.1684, 0.3377, 0.5964], ["Ga", 0.3337, 0.6667, 0.5946], ["Ga", 0.3319, 0.1697, 0.5934], ["Ga", 0.5054, 0.5005, 0.5965], ["Ga", 0.6697, 0.8333, 0.5884], ["Ga", 0.5062, 0.9989, 0.5956], ["Ga", 0.6653, 0.3263, 0.5969], ["Ga", 0.8316, 0.6668, 0.6007], ["Ga", 0.8373, 0.1676, 0.5915], ["N", 0.1694, 0.6734, 0.5826], ["N", 0.3393, 0.0037, 0.5829], ["N", 0.166, 0.1702, 0.5818], ["N", 0.3384, 0.5007, 0.5827], ["N", 0.4975, 0.8318, 0.5809], ["N", 0.5031, 0.3333, 0.5827], ["N", 0.6686, 0.6626, 0.5817], ["N", 0.8379, 0.0022, 0.5789], ["N", 0.6673, 0.1655, 0.5813], ["N", 0.8323, 0.4983, 0.5849], ["N", 0.9989, 0.8318, 0.5835], ["N", 0.0043, 0.3368, 0.5812], ["Ga", 0.1664, 0.6675, 0.541], ["Ga", 0.3339, 0.9998, 0.5409], ["Ga", 0.1654, 0.1671, 0.5406], ["Ga", 0.3342, 0.4996, 0.541], ["Ga", 0.4984, 0.8332, 0.5397], ["Ga", 0.5012, 0.3337, 0.5408], ["Ga", 0.6675, 0.6642, 0.5404], ["Ga", 0.8354, 0.0012, 0.5388], ["Ga", 0.6663, 0.1668, 0.5402], ["Ga", 0.8333, 0.5002, 0.5424], ["Ga", 0.9989, 0.8324, 0.5418], ["Ga", 0.0015, 0.3346, 0.5403], ["N", 0.0, 0.5, 0.5273], ["N", 0.1667, 0.8333, 0.5273], ["N", 0.0, 0.0, 0.5273], ["N", 0.1667, 0.3333, 0.5273], ["N", 0.3333, 0.6667, 0.5273], ["N", 0.3333, 0.1667, 0.5273], ["N", 0.5, 0.5, 0.5273], ["N", 0.6667, 0.8333, 0.5273], ["N", 0.5, 0.0, 0.5273], ["N", 0.6667, 0.3333, 0.5273], ["N", 0.8333, 0.6667, 0.5273], ["N", 0.8333, 0.1667, 0.5273], ["Ga", 0.0, 0.5, 0.4857], ["Ga", 0.1667, 0.8333, 0.4857], ["Ga", 0.0, 0.0, 0.4857], ["Ga", 0.1667, 0.3333, 0.4857], ["Ga", 0.3333, 0.6667, 0.4857], ["Ga", 0.3333, 0.1667, 0.4857], ["Ga", 0.5, 0.5, 0.4857], ["Ga", 0.6667, 0.8333, 0.4857], ["Ga", 0.5, 0.0, 0.4857], ["Ga", 0.6667, 0.3333, 0.4857], ["Ga", 0.8333, 0.6667, 0.4857], ["Ga", 0.8333, 0.1667, 0.4857], ["N", 0.1667, 0.6667, 0.4721], ["N", 0.3333, 1.0, 0.4721], ["N", 0.1667, 0.1667, 0.4721], ["N", 0.3333, 0.5, 0.4721], ["N", 0.5, 0.8333, 0.4721], ["N", 0.5, 0.3333, 0.4721], ["N", 0.6667, 0.6667, 0.4721], ["N", 0.8333, 1.0, 0.4721], ["N", 0.6667, 0.1667, 0.4721], ["N", 0.8333, 0.5, 0.4721], ["N", 0.0, 0.8333, 0.4721], ["N", 1.0, 0.3333, 0.4721], ["Ga", 0.1667, 0.6667, 0.4305], ["Ga", 0.3333, 1.0, 0.4305], ["Ga", 0.1667, 0.1667, 0.4305], ["Ga", 0.3333, 0.5, 0.4305], ["Ga", 0.5, 0.8333, 0.4305], ["Ga", 0.5, 0.3333, 0.4305], ["Ga", 0.6667, 0.6667, 0.4305], ["Ga", 0.8333, 1.0, 0.4305], ["Ga", 0.6667, 0.1667, 0.4305], ["Ga", 0.8333, 0.5, 0.4305], ["Ga", 0.0, 0.8333, 0.4305], ["Ga", 1.0, 0.3333, 0.4305], ["N", 0.0, 0.5, 0.4169], ["N", 0.1667, 0.8333, 0.4169], ["N", 0.0, 0.0, 0.4169], ["N", 0.1667, 0.3333, 0.4169], ["N", 0.3333, 0.6667, 0.4169], ["N", 0.3333, 0.1667, 0.4169], ["N", 0.5, 0.5, 0.4169], ["N", 0.6667, 0.8333, 0.4169], ["N", 0.5, 0.0, 0.4169], ["N", 0.6667, 0.3333, 0.4169], ["N", 0.8333, 0.6667, 0.4169], ["N", 0.8333, 0.1667, 0.4169], ["Ga", 0.0, 0.5, 0.3753], ["Ga", 0.1667, 0.8333, 0.3753], ["Ga", 0.0, 0.0, 0.3753], ["Ga", 0.1667, 0.3333, 0.3753], ["Ga", 0.3333, 0.6667, 0.3753], ["Ga", 0.3333, 0.1667, 0.3753], ["Ga", 0.5, 0.5, 0.3753], ["Ga", 0.6667, 0.8333, 0.3753], ["Ga", 0.5, 0.0, 0.3753], ["Ga", 0.6667, 0.3333, 0.3753], ["Ga", 0.8333, 0.6667, 0.3753], ["Ga", 0.8333, 0.1667, 0.3753], ["N", 0.1667, 0.6667, 0.3617], ["N", 0.3333, 1.0, 0.3617], ["N", 0.1667, 0.1667, 0.3617], ["N", 0.3333, 0.5, 0.3617], ["N", 0.5, 0.8333, 0.3617], ["N", 0.5, 0.3333, 0.3617], ["N", 0.6667, 0.6667, 0.3617], ["N", 0.8333, 1.0, 0.3617], ["N", 0.6667, 0.1667, 0.3617], ["N", 0.8333, 0.5, 0.3617], ["N", 0.0, 0.8333, 0.3617], ["N", 1.0, 0.3333, 0.3617], ["H", 0.3333, 1.0, 0.3401], ["H", 0.1667, 0.1667, 0.3401], ["H", 0.3333, 0.5, 0.3401], ["H", 0.5, 0.8333, 0.3401], ["H", 0.6667, 0.6667, 0.3401], ["H", 0.6667, 0.1667, 0.3401], ["H", 0.8333, 0.5, 0.3401], ["H", 0.0, 0.8333, 0.3401], ["H", 1.0, 0.3333, 0.3401], ["Ga", 0.994, 0.5043, 0.9959], ["Ga", 0.1634, 0.8366, 0.0065], ["Ga", 0.998, 0.0103, 0.9976], ["Ga", 0.1685, 0.3398, 0.9956], ["Ga", 0.3333, 0.6728, 0.0017], ["Ga", 0.3298, 0.1721, 0.9955], ["Ga", 0.4989, 0.4974, 0.0018], ["Ga", 0.6629, 0.8359, 0.0025], ["Ga", 0.4984, 0.0057, 0.0011], ["Ga", 0.66, 0.3377, 0.9969], ["Ga", 0.8312, 0.6715, 0.9952], ["Ga", 0.8331, 0.169, 0.0067], ["N", 0.1624, 0.6675, 0.0135], ["N", 0.3315, 0.0045, 0.013], ["N", 0.166, 0.1736, 0.0123], ["N", 0.3302, 0.5042, 0.0134], ["N", 0.4972, 0.8393, 0.0149], ["N", 0.4962, 0.3272, 0.0145], ["N", 0.6672, 0.6714, 0.014], ["N", 0.8286, 0.0006, 0.0152], ["N", 0.6657, 0.1719, 0.013], ["N", 0.8286, 0.5039, 0.0115], ["N", 0.9974, 0.8402, 0.0125], ["N", 0.0003, 0.3389, 0.0122], ["Ga", 0.1656, 0.6651, 0.0556], ["Ga", 0.3343, 0.003, 0.0554], ["Ga", 0.1677, 0.1684, 0.0536], ["Ga", 0.3327, 0.4995, 0.0549], ["Ga", 0.4997, 0.8339, 0.056], ["Ga", 0.4996, 0.3317, 0.055], ["Ga", 0.6673, 0.6665, 0.055], ["Ga", 0.8334, 0.999, 0.0564], ["Ga", 0.6657, 0.1685, 0.0556], ["Ga", 0.8322, 0.5006, 0.0534], ["Ga", 0.997, 0.8337, 0.0549], ["Ga", 0.0032, 0.3365, 0.0548], ["N", 0.0, 0.5, 0.0688], ["N", 0.1667, 0.8333, 0.0688], ["N", 0.0, 0.0, 0.0688], ["N", 0.1667, 0.3333, 0.0688], ["N", 0.3333, 0.6667, 0.0688], ["N", 0.3333, 0.1667, 0.0688], ["N", 0.5, 0.5, 0.0688], ["N", 0.6667, 0.8333, 0.0688], ["N", 0.5, 0.0, 0.0688], ["N", 0.6667, 0.3333, 0.0688], ["N", 0.8333, 0.6667, 0.0688], ["N", 0.8333, 0.1667, 0.0688], ["Ga", 0.0, 0.5, 0.1103], ["Ga", 0.1667, 0.8333, 0.1103], ["Ga", 0.0, 0.0, 0.1103], ["Ga", 0.1667, 0.3333, 0.1103], ["Ga", 0.3333, 0.6667, 0.1103], ["Ga", 0.3333, 0.1667, 0.1103], ["Ga", 0.5, 0.5, 0.1103], ["Ga", 0.6667, 0.8333, 0.1103], ["Ga", 0.5, 0.0, 0.1103], ["Ga", 0.6667, 0.3333, 0.1103], ["Ga", 0.8333, 0.6667, 0.1103], ["Ga", 0.8333, 0.1667, 0.1103], ["N", 0.1667, 0.6667, 0.1239], ["N", 0.3333, 1.0, 0.1239], ["N", 0.1667, 0.1667, 0.1239], ["N", 0.3333, 0.5, 0.1239], ["N", 0.5, 0.8333, 0.1239], ["N", 0.5, 0.3333, 0.1239], ["N", 0.6667, 0.6667, 0.1239], ["N", 0.8333, 1.0, 0.1239], ["N", 0.6667, 0.1667, 0.1239], ["N", 0.8333, 0.5, 0.1239], ["N", 0.0, 0.8333, 0.1239], ["N", 1.0, 0.3333, 0.1239], ["Ga", 0.1667, 0.6667, 0.1655], ["Ga", 0.3333, 1.0, 0.1655], ["Ga", 0.1667, 0.1667, 0.1655], ["Ga", 0.3333, 0.5, 0.1655], ["Ga", 0.5, 0.8333, 0.1655], ["Ga", 0.5, 0.3333, 0.1655], ["Ga", 0.6667, 0.6667, 0.1655], ["Ga", 0.8333, 1.0, 0.1655], ["Ga", 0.6667, 0.1667, 0.1655], ["Ga", 0.8333, 0.5, 0.1655], ["Ga", 0.0, 0.8333, 0.1655], ["Ga", 1.0, 0.3333, 0.1655], ["N", 0.0, 0.5, 0.1791], ["N", 0.1667, 0.8333, 0.1791], ["N", 0.0, 0.0, 0.1791], ["N", 0.1667, 0.3333, 0.1791], ["N", 0.3333, 0.6667, 0.1791], ["N", 0.3333, 0.1667, 0.1791], ["N", 0.5, 0.5, 0.1791], ["N", 0.6667, 0.8333, 0.1791], ["N", 0.5, 0.0, 0.1791], ["N", 0.6667, 0.3333, 0.1791], ["N", 0.8333, 0.6667, 0.1791], ["N", 0.8333, 0.1667, 0.1791], ["Ga", 0.0, 0.5, 0.2207], ["Ga", 0.1667, 0.8333, 0.2207], ["Ga", 0.0, 0.0, 0.2207], ["Ga", 0.1667, 0.3333, 0.2207], ["Ga", 0.3333, 0.6667, 0.2207], ["Ga", 0.3333, 0.1667, 0.2207], ["Ga", 0.5, 0.5, 0.2207], ["Ga", 0.6667, 0.8333, 0.2207], ["Ga", 0.5, 0.0, 0.2207], ["Ga", 0.6667, 0.3333, 0.2207], ["Ga", 0.8333, 0.6667, 0.2207], ["Ga", 0.8333, 0.1667, 0.2207], ["N", 0.1667, 0.6667, 0.2343], ["N", 0.3333, 1.0, 0.2343], ["N", 0.1667, 0.1667, 0.2343], ["N", 0.3333, 0.5, 0.2343], ["N", 0.5, 0.8333, 0.2343], ["N", 0.5, 0.3333, 0.2343], ["N", 0.6667, 0.6667, 0.2343], ["N", 0.8333, 1.0, 0.2343], ["N", 0.6667, 0.1667, 0.2343], ["N", 0.8333, 0.5, 0.2343], ["N", 0.0, 0.8333, 0.2343], ["N", 1.0, 0.3333, 0.2343], ["H", 0.3333, 1.0, 0.256], ["H", 0.1667, 0.1667, 0.256], ["H", 0.3333, 0.5, 0.256], ["H", 0.5, 0.8333, 0.256], ["H", 0.6667, 0.6667, 0.256], ["H", 0.6667, 0.1667, 0.256], ["H", 0.8333, 0.5, 0.256], ["H", 0.0, 0.8333, 0.256], ["H", 1.0, 0.3333, 0.256], ["N", 0.5355, 0.2881, 0.851], ["N", 0.759, 0.0329, 0.7264], ["Sc", 0.5295, 0.7958, 0.6572], ["O", 0.7276, 0.7595, 0.9065], ["Sc", 0.6238, 0.6506, 0.9455], ["Sc", 0.356, 0.3622, 0.9387], ["Si", 0.4947, 0.8511, 0.9498], ["N", 0.0036, 0.5162, 0.9564], ["N", 0.2017, 0.5429, 0.6851], ["N", 0.9726, 0.2373, 0.6859], ["Sc", 0.7257, 0.362, 0.713], ["Sc", 0.7966, 0.6714, 0.8799], ["N", 0.8202, 0.6701, 0.6407], ["Sc", 0.779, 0.1199, 0.8906], ["Si", 0.8068, 0.1055, 0.6938], ["O", 0.8674, 0.788, 0.702], ["Sc", 0.9727, 0.6717, 0.7844], ["Si", 0.6706, 0.2818, 0.8694], ["N", 0.6892, 0.1649, 0.6844], ["Sc", 0.6569, 0.0381, 0.8293], ["O", 0.9934, 0.1563, 0.8388], ["Si", 0.6693, 0.5874, 0.6589], ["Sc", 0.7067, 0.8224, 0.7101], ["N", 0.3536, 0.0582, 0.7869], ["Si", 0.1898, 0.6334, 0.8701], ["Si", 0.0821, 0.1954, 0.8094], ["O", 0.8654, 0.3432, 0.7441], ["N", 0.7563, 0.9587, 0.6742], ["O", 0.5804, 0.5595, 0.8684], ["Sc", 0.3095, 0.366, 0.7288], ["Sc", 0.2055, 0.5417, 0.7816], ["O", 0.5025, 0.9957, 0.9605], ["O", 0.55, 0.9366, 0.7623], ["O", 0.3089, 0.1771, 0.6329], ["O", 0.3122, 0.3245, 0.6877], ["O", 0.1236, 0.5362, 0.8419], ["O", 0.8609, 0.8317, 0.8509], ["Si", 0.5542, 0.4049, 0.8783], ["Sc", 0.9954, 0.2001, 0.9381], ["O", 0.1914, 0.0158, 0.8598], ["O", 0.6038, 0.6748, 0.6754], ["N", 0.0351, 0.4928, 0.6354], ["Sc", 0.3477, 0.8777, 0.7746], ["O", 0.8297, 0.1461, 0.6308], ["Sc", 0.7974, 0.0583, 0.7685], ["O", 0.1328, 0.5439, 0.8985], ["O", 0.1602, 0.6918, 0.7734], ["O", 0.2222, 0.1856, 0.8101], ["N", 0.0961, 0.7735, 0.6971], ["O", 0.2645, 0.1712, 0.7422], ["O", 0.1942, 0.4502, 0.7443], ["O", 0.3454, 0.7184, 0.9612], ["O", 0.3104, 0.9565, 0.9023], ["O", 0.3351, 0.9019, 0.732], ["O", 0.4714, 0.8438, 0.693], ["Si", 0.8204, 0.9954, 0.6413], ["Sc", 0.117, 0.1955, 0.6645], ["Sc", 0.2592, 0.7361, 0.7016], ["O", 0.0343, 0.8584, 0.8002], ["Si", 0.5702, 0.1216, 0.6572], ["O", 0.6576, 0.3058, 0.9574], ["Sc", 0.0392, 0.4102, 0.7123], ["O", 0.0192, 0.8608, 0.8975], ["Sc", 0.5486, 0.0128, 0.7208], ["O", 0.6192, 0.8267, 0.9627], ["O", 0.1413, 0.7535, 0.8674], ["O", 0.1, 0.3456, 0.8007], ["N", 0.7843, 0.2395, 0.8536], ["O", 0.5269, 0.9872, 0.6357], ["Sc", 0.24, 0.0093, 0.7142], ["N", 0.6353, 0.7386, 0.7509], ["O", 0.3354, 0.654, 0.6347], ["Sc", 0.0035, 0.0139, 0.8677], ["O", 0.5153, 0.8609, 0.9156], ["N", 0.1511, 0.0347, 0.6782], ["O", 0.6841, 0.858, 0.6266], ["O", 0.6447, 0.46, 0.6825], ["Sc", 0.4551, 0.3167, 0.6652], ["Si", 0.2645, 0.0377, 0.6538], ["Sc", 0.9638, 0.3602, 0.8307], ["N", 0.9553, 0.0344, 0.9605], ["Sc", 0.1841, 0.5457, 0.9393], ["O", 0.6788, 0.3757, 0.7705], ["N", 0.8279, 0.7012, 0.9561], ["O", 0.8524, 0.2504, 0.9233], ["Si", 0.5683, 0.8014, 0.7755], ["N", 0.418, 0.0974, 0.6719], ["O", 0.9848, 0.0775, 0.7848], ["Sc", 0.4745, 0.1581, 0.9349], ["O", 0.4318, 0.5718, 0.918], ["N", 0.6926, 0.9017, 0.8005], ["O", 0.7778, 0.6485, 0.796], ["Si", 0.1871, 0.5169, 0.6496], ["O", 0.6483, 0.9472, 0.8661], ["N", 0.5098, 0.4751, 0.9638], ["Sc", 0.5237, 0.6998, 0.8887], ["N", 0.3309, 0.1677, 0.9558], ["Sc", 0.8703, 0.3342, 0.6566], ["Sc", 0.8425, 0.839, 0.8097], ["Si", 0.9773, 0.7622, 0.7212], ["O", 0.5981, 0.1491, 0.8937], ["O", 0.4487, 0.3205, 0.9041], ["O", 0.5364, 0.4843, 0.636], ["Si", 0.8058, 0.3445, 0.7759], ["O", 0.8968, 0.4445, 0.6916], ["O", 0.4633, 0.0001, 0.8378], ["O", 0.7689, 0.1978, 0.7922], ["O", 0.1821, 0.8902, 0.6356], ["Sc", 0.6745, 0.5798, 0.7604], ["N", 0.9778, 0.0117, 0.6354], ["O", 0.1915, 0.3716, 0.6364], ["Si", 0.17, 0.896, 0.8838], ["O", 0.5401, 0.191, 0.7283], ["N", 0.7316, 0.4453, 0.8872], ["O", 0.9254, 0.4652, 0.7965], ["Sc", 0.1561, 0.03, 0.7771], ["O", 0.4838, 0.4254, 0.7494], ["O", 0.3614, 0.7205, 0.8687], ["N", 0.1738, 0.3635, 0.9547], ["O", 0.404, 0.7001, 0.7852], ["O", 0.9454, 0.0851, 0.8997], ["O", 0.876, 0.6277, 0.7423], ["Sc", 0.8283, 0.416, 0.9337], ["Sc", 0.9911, 0.8316, 0.6636], ["Sc", 0.9127, 0.877, 0.9341], ["O", 0.0679, 0.897, 0.7424], ["Sc", 0.3661, 0.116, 0.8314], ["O", 0.648, 0.2698, 0.6369], ["Sc", 0.4666, 0.2367, 0.7619], ["Sc", 0.4595, 0.9356, 0.88]]}, "structure_after_r2scan": {"lattice_angstrom": [[9.567, 5.524, 0.0], [-9.567, 5.524, 0.0], [0.0, 0.0, 47.074]], "sites_fractional": [["Ga", 0.0059, 0.5018, 0.598], ["Ga", 0.17, 0.8387, 0.597], ["Ga", 0.0009, 0.0008, 0.5968], ["Ga", 0.169, 0.3365, 0.5971], ["Ga", 0.334, 0.6653, 0.5954], ["Ga", 0.3321, 0.1687, 0.5942], ["Ga", 0.5057, 0.4985, 0.5968], ["Ga", 0.6703, 0.8321, 0.5888], ["Ga", 0.5067, 0.9978, 0.596], ["Ga", 0.6659, 0.325, 0.5973], ["Ga", 0.8317, 0.6652, 0.6011], ["Ga", 0.838, 0.1664, 0.5922], ["N", 0.1701, 0.6722, 0.5831], ["N", 0.3394, 0.0028, 0.5834], ["N", 0.1666, 0.1694, 0.5823], ["N", 0.3387, 0.4997, 0.5831], ["N", 0.4978, 0.8305, 0.5813], ["N", 0.5033, 0.3316, 0.583], ["N", 0.6686, 0.6612, 0.5819], ["N", 0.8386, 0.0013, 0.5792], ["N", 0.6681, 0.1642, 0.5815], ["N", 0.833, 0.4969, 0.5852], ["N", 0.9996, 0.8309, 0.584], ["N", 0.0052, 0.3356, 0.5816], ["Ga", 0.1665, 0.6675, 0.5414], ["Ga", 0.3339, 0.9998, 0.5412], ["Ga", 0.1655, 0.1672, 0.5409], ["Ga", 0.3342, 0.4995, 0.5413], ["Ga", 0.4983, 0.833, 0.54], ["Ga", 0.5011, 0.3334, 0.5411], ["Ga", 0.6675, 0.6639, 0.5406], ["Ga", 0.8356, 0.0013, 0.5391], ["Ga", 0.6665, 0.1667, 0.5404], ["Ga", 0.8335, 0.5001, 0.5426], ["Ga", 0.9989, 0.8323, 0.5421], ["Ga", 0.0017, 0.3346, 0.5407], ["N", 0.0, 0.5, 0.5273], ["N", 0.1667, 0.8333, 0.5273], ["N", 0.0, 0.0, 0.5273], ["N", 0.1667, 0.3333, 0.5273], ["N", 0.3333, 0.6667, 0.5273], ["N", 0.3333, 0.1667, 0.5273], ["N", 0.5, 0.5, 0.5273], ["N", 0.6667, 0.8333, 0.5273], ["N", 0.5, 0.0, 0.5273], ["N", 0.6667, 0.3333, 0.5273], ["N", 0.8333, 0.6667, 0.5273], ["N", 0.8333, 0.1667, 0.5273], ["Ga", 0.0, 0.5, 0.4857], ["Ga", 0.1667, 0.8333, 0.4857], ["Ga", 0.0, 0.0, 0.4857], ["Ga", 0.1667, 0.3333, 0.4857], ["Ga", 0.3333, 0.6667, 0.4857], ["Ga", 0.3333, 0.1667, 0.4857], ["Ga", 0.5, 0.5, 0.4857], ["Ga", 0.6667, 0.8333, 0.4857], ["Ga", 0.5, 0.0, 0.4857], ["Ga", 0.6667, 0.3333, 0.4857], ["Ga", 0.8333, 0.6667, 0.4857], ["Ga", 0.8333, 0.1667, 0.4857], ["N", 0.1667, 0.6667, 0.4721], ["N", 0.3333, 1.0, 0.4721], ["N", 0.1667, 0.1667, 0.4721], ["N", 0.3333, 0.5, 0.4721], ["N", 0.5, 0.8333, 0.4721], ["N", 0.5, 0.3333, 0.4721], ["N", 0.6667, 0.6667, 0.4721], ["N", 0.8333, 1.0, 0.4721], ["N", 0.6667, 0.1667, 0.4721], ["N", 0.8333, 0.5, 0.4721], ["N", 0.0, 0.8333, 0.4721], ["N", 1.0, 0.3333, 0.4721], ["Ga", 0.1667, 0.6667, 0.4305], ["Ga", 0.3333, 1.0, 0.4305], ["Ga", 0.1667, 0.1667, 0.4305], ["Ga", 0.3333, 0.5, 0.4305], ["Ga", 0.5, 0.8333, 0.4305], ["Ga", 0.5, 0.3333, 0.4305], ["Ga", 0.6667, 0.6667, 0.4305], ["Ga", 0.8333, 1.0, 0.4305], ["Ga", 0.6667, 0.1667, 0.4305], ["Ga", 0.8333, 0.5, 0.4305], ["Ga", 0.0, 0.8333, 0.4305], ["Ga", 1.0, 0.3333, 0.4305], ["N", 0.0, 0.5, 0.4169], ["N", 0.1667, 0.8333, 0.4169], ["N", 0.0, 0.0, 0.4169], ["N", 0.1667, 0.3333, 0.4169], ["N", 0.3333, 0.6667, 0.4169], ["N", 0.3333, 0.1667, 0.4169], ["N", 0.5, 0.5, 0.4169], ["N", 0.6667, 0.8333, 0.4169], ["N", 0.5, 0.0, 0.4169], ["N", 0.6667, 0.3333, 0.4169], ["N", 0.8333, 0.6667, 0.4169], ["N", 0.8333, 0.1667, 0.4169], ["Ga", 0.0, 0.5, 0.3753], ["Ga", 0.1667, 0.8333, 0.3753], ["Ga", 0.0, 0.0, 0.3753], ["Ga", 0.1667, 0.3333, 0.3753], ["Ga", 0.3333, 0.6667, 0.3753], ["Ga", 0.3333, 0.1667, 0.3753], ["Ga", 0.5, 0.5, 0.3753], ["Ga", 0.6667, 0.8333, 0.3753], ["Ga", 0.5, 0.0, 0.3753], ["Ga", 0.6667, 0.3333, 0.3753], ["Ga", 0.8333, 0.6667, 0.3753], ["Ga", 0.8333, 0.1667, 0.3753], ["N", 0.1667, 0.6667, 0.3617], ["N", 0.3333, 1.0, 0.3617], ["N", 0.1667, 0.1667, 0.3617], ["N", 0.3333, 0.5, 0.3617], ["N", 0.5, 0.8333, 0.3617], ["N", 0.5, 0.3333, 0.3617], ["N", 0.6667, 0.6667, 0.3617], ["N", 0.8333, 1.0, 0.3617], ["N", 0.6667, 0.1667, 0.3617], ["N", 0.8333, 0.5, 0.3617], ["N", 0.0, 0.8333, 0.3617], ["N", 1.0, 0.3333, 0.3617], ["H", 0.3333, 1.0, 0.3401], ["H", 0.1667, 0.1667, 0.3401], ["H", 0.3333, 0.5, 0.3401], ["H", 0.5, 0.8333, 0.3401], ["H", 0.6667, 0.6667, 0.3401], ["H", 0.6667, 0.1667, 0.3401], ["H", 0.8333, 0.5, 0.3401], ["H", 0.0, 0.8333, 0.3401], ["H", 1.0, 0.3333, 0.3401], ["Ga", 0.9939, 0.5001, 0.9955], ["Ga", 0.1639, 0.8343, 0.0063], ["Ga", 0.9985, 0.0072, 0.9981], ["Ga", 0.1693, 0.3362, 0.9958], ["Ga", 0.3328, 0.6693, 0.0017], ["Ga", 0.3305, 0.1688, 0.9963], ["Ga", 0.4996, 0.4946, 0.0021], ["Ga", 0.6628, 0.8334, 0.0029], ["Ga", 0.4986, 0.0022, 0.0009], ["Ga", 0.6588, 0.3352, 0.9964], ["Ga", 0.8325, 0.6692, 0.9964], ["Ga", 0.8327, 0.1672, 0.006], ["N", 0.1623, 0.6648, 0.0133], ["N", 0.3324, 0.0013, 0.0133], ["N", 0.1664, 0.171, 0.0128], ["N", 0.3313, 0.5021, 0.0134], ["N", 0.4965, 0.8361, 0.015], ["N", 0.4965, 0.3244, 0.0149], ["N", 0.6675, 0.6697, 0.0143], ["N", 0.8286, 0.999, 0.0151], ["N", 0.6651, 0.1689, 0.013], ["N", 0.829, 0.5, 0.0115], ["N", 0.9987, 0.8381, 0.0132], ["N", 0.001, 0.3359, 0.0122], ["Ga", 0.1654, 0.6647, 0.0553], ["Ga", 0.3343, 0.0026, 0.0552], ["Ga", 0.1676, 0.1681, 0.0538], ["Ga", 0.3327, 0.4991, 0.0547], ["Ga", 0.4995, 0.8337, 0.0559], ["Ga", 0.4998, 0.3312, 0.055], ["Ga", 0.6673, 0.6663, 0.0551], ["Ga", 0.8333, 0.999, 0.0561], ["Ga", 0.6656, 0.1681, 0.0552], ["Ga", 0.832, 0.4997, 0.0532], ["Ga", 0.9974, 0.8337, 0.055], ["Ga", 0.0029, 0.3357, 0.0545], ["N", 0.0, 0.5, 0.0688], ["N", 0.1667, 0.8333, 0.0688], ["N", 0.0, 0.0, 0.0688], ["N", 0.1667, 0.3333, 0.0688], ["N", 0.3333, 0.6667, 0.0688], ["N", 0.3333, 0.1667, 0.0688], ["N", 0.5, 0.5, 0.0688], ["N", 0.6667, 0.8333, 0.0688], ["N", 0.5, 0.0, 0.0688], ["N", 0.6667, 0.3333, 0.0688], ["N", 0.8333, 0.6667, 0.0688], ["N", 0.8333, 0.1667, 0.0688], ["Ga", 0.0, 0.5, 0.1103], ["Ga", 0.1667, 0.8333, 0.1103], ["Ga", 0.0, 0.0, 0.1103], ["Ga", 0.1667, 0.3333, 0.1103], ["Ga", 0.3333, 0.6667, 0.1103], ["Ga", 0.3333, 0.1667, 0.1103], ["Ga", 0.5, 0.5, 0.1103], ["Ga", 0.6667, 0.8333, 0.1103], ["Ga", 0.5, 0.0, 0.1103], ["Ga", 0.6667, 0.3333, 0.1103], ["Ga", 0.8333, 0.6667, 0.1103], ["Ga", 0.8333, 0.1667, 0.1103], ["N", 0.1667, 0.6667, 0.1239], ["N", 0.3333, 1.0, 0.1239], ["N", 0.1667, 0.1667, 0.1239], ["N", 0.3333, 0.5, 0.1239], ["N", 0.5, 0.8333, 0.1239], ["N", 0.5, 0.3333, 0.1239], ["N", 0.6667, 0.6667, 0.1239], ["N", 0.8333, 1.0, 0.1239], ["N", 0.6667, 0.1667, 0.1239], ["N", 0.8333, 0.5, 0.1239], ["N", 0.0, 0.8333, 0.1239], ["N", 1.0, 0.3333, 0.1239], ["Ga", 0.1667, 0.6667, 0.1655], ["Ga", 0.3333, 1.0, 0.1655], ["Ga", 0.1667, 0.1667, 0.1655], ["Ga", 0.3333, 0.5, 0.1655], ["Ga", 0.5, 0.8333, 0.1655], ["Ga", 0.5, 0.3333, 0.1655], ["Ga", 0.6667, 0.6667, 0.1655], ["Ga", 0.8333, 1.0, 0.1655], ["Ga", 0.6667, 0.1667, 0.1655], ["Ga", 0.8333, 0.5, 0.1655], ["Ga", 0.0, 0.8333, 0.1655], ["Ga", 1.0, 0.3333, 0.1655], ["N", 0.0, 0.5, 0.1791], ["N", 0.1667, 0.8333, 0.1791], ["N", 0.0, 0.0, 0.1791], ["N", 0.1667, 0.3333, 0.1791], ["N", 0.3333, 0.6667, 0.1791], ["N", 0.3333, 0.1667, 0.1791], ["N", 0.5, 0.5, 0.1791], ["N", 0.6667, 0.8333, 0.1791], ["N", 0.5, 0.0, 0.1791], ["N", 0.6667, 0.3333, 0.1791], ["N", 0.8333, 0.6667, 0.1791], ["N", 0.8333, 0.1667, 0.1791], ["Ga", 0.0, 0.5, 0.2207], ["Ga", 0.1667, 0.8333, 0.2207], ["Ga", 0.0, 0.0, 0.2207], ["Ga", 0.1667, 0.3333, 0.2207], ["Ga", 0.3333, 0.6667, 0.2207], ["Ga", 0.3333, 0.1667, 0.2207], ["Ga", 0.5, 0.5, 0.2207], ["Ga", 0.6667, 0.8333, 0.2207], ["Ga", 0.5, 0.0, 0.2207], ["Ga", 0.6667, 0.3333, 0.2207], ["Ga", 0.8333, 0.6667, 0.2207], ["Ga", 0.8333, 0.1667, 0.2207], ["N", 0.1667, 0.6667, 0.2343], ["N", 0.3333, 1.0, 0.2343], ["N", 0.1667, 0.1667, 0.2343], ["N", 0.3333, 0.5, 0.2343], ["N", 0.5, 0.8333, 0.2343], ["N", 0.5, 0.3333, 0.2343], ["N", 0.6667, 0.6667, 0.2343], ["N", 0.8333, 1.0, 0.2343], ["N", 0.6667, 0.1667, 0.2343], ["N", 0.8333, 0.5, 0.2343], ["N", 0.0, 0.8333, 0.2343], ["N", 1.0, 0.3333, 0.2343], ["H", 0.3333, 1.0, 0.256], ["H", 0.1667, 0.1667, 0.256], ["H", 0.3333, 0.5, 0.256], ["H", 0.5, 0.8333, 0.256], ["H", 0.6667, 0.6667, 0.256], ["H", 0.6667, 0.1667, 0.256], ["H", 0.8333, 0.5, 0.256], ["H", 0.0, 0.8333, 0.256], ["H", 1.0, 0.3333, 0.256], ["N", 0.5414, 0.2726, 0.853], ["N", 0.754, 0.0279, 0.7266], ["Sc", 0.5325, 0.7981, 0.657], ["O", 0.7389, 0.7527, 0.9077], ["Sc", 0.6341, 0.6488, 0.9465], ["Sc", 0.3684, 0.3601, 0.9397], ["Si", 0.493, 0.8408, 0.9496], ["N", 0.0052, 0.5042, 0.9561], ["N", 0.2004, 0.5396, 0.6862], ["N", 0.9733, 0.2336, 0.6874], ["Sc", 0.7284, 0.3672, 0.7144], ["Sc", 0.803, 0.6534, 0.8824], ["N", 0.8183, 0.6687, 0.6412], ["Sc", 0.784, 0.0997, 0.8913], ["Si", 0.8058, 0.1022, 0.6943], ["O", 0.8648, 0.7897, 0.7028], ["Sc", 0.9744, 0.683, 0.782], ["Si", 0.6761, 0.264, 0.8708], ["N", 0.6895, 0.1625, 0.6845], ["Sc", 0.664, 0.0294, 0.8299], ["O", 0.9641, 0.0833, 0.8352], ["Si", 0.6659, 0.5843, 0.6588], ["Sc", 0.6966, 0.8161, 0.7104], ["N", 0.351, 0.0478, 0.7877], ["Si", 0.2075, 0.6272, 0.8687], ["Si", 0.0699, 0.1763, 0.8097], ["O", 0.8588, 0.3375, 0.745], ["N", 0.7563, 0.957, 0.6744], ["O", 0.5903, 0.5445, 0.8709], ["Sc", 0.2961, 0.3494, 0.7311], ["Sc", 0.2023, 0.5349, 0.7844], ["O", 0.4997, 0.9845, 0.9607], ["O", 0.547, 0.9314, 0.7623], ["O", 0.3073, 0.1756, 0.6338], ["O", 0.3102, 0.3203, 0.6894], ["O", 0.1275, 0.5461, 0.8397], ["O", 0.8595, 0.8004, 0.8529], ["Si", 0.5621, 0.3887, 0.8799], ["Sc", 0.0109, 0.1912, 0.9371], ["O", 0.2046, 0.013, 0.8624], ["O", 0.6018, 0.6725, 0.6752], ["N", 0.0359, 0.4921, 0.6364], ["Sc", 0.3449, 0.8678, 0.7742], ["O", 0.8325, 0.146, 0.6315], ["Sc", 0.7967, 0.0582, 0.7684], ["O", 0.1411, 0.5349, 0.8966], ["O", 0.1581, 0.6829, 0.7747], ["O", 0.2152, 0.1745, 0.8112], ["N", 0.0879, 0.7669, 0.6979], ["O", 0.2532, 0.1517, 0.7425], ["O", 0.1812, 0.4329, 0.7475], ["O", 0.3437, 0.7079, 0.9612], ["O", 0.3271, 0.9631, 0.9061], ["O", 0.3312, 0.8961, 0.7313], ["O", 0.473, 0.8386, 0.6934], ["Si", 0.8219, 0.9947, 0.6418], ["Sc", 0.1186, 0.1949, 0.6654], ["Sc", 0.2593, 0.7358, 0.6996], ["O", 0.0349, 0.8569, 0.8035], ["Si", 0.5715, 0.1212, 0.6573], ["O", 0.6608, 0.2931, 0.9578], ["Sc", 0.0379, 0.4061, 0.7135], ["O", 0.0328, 0.8438, 0.8988], ["Sc", 0.5467, 0.0121, 0.7206], ["O", 0.6174, 0.8185, 0.9635], ["O", 0.196, 0.7722, 0.8694], ["O", 0.0878, 0.3312, 0.8072], ["N", 0.7945, 0.2273, 0.8552], ["O", 0.5286, 0.9863, 0.6359], ["Sc", 0.2216, 0.9894, 0.7156], ["N", 0.6238, 0.7272, 0.7502], ["O", 0.3352, 0.6539, 0.6358], ["Sc", 0.0059, 0.9877, 0.8677], ["O", 0.5148, 0.8471, 0.9157], ["N", 0.1517, 0.0317, 0.6789], ["O", 0.6869, 0.8575, 0.6268], ["O", 0.6425, 0.4595, 0.683], ["Sc", 0.4528, 0.3144, 0.6664], ["Si", 0.265, 0.0356, 0.6544], ["Sc", 0.9537, 0.3715, 0.8299], ["N", 0.9618, 0.0285, 0.9607], ["Sc", 0.1859, 0.5364, 0.9384], ["O", 0.6684, 0.3662, 0.7727], ["N", 0.838, 0.7021, 0.9577], ["O", 0.8588, 0.2302, 0.9242], ["Si", 0.5656, 0.7963, 0.7751], ["N", 0.4189, 0.0947, 0.672], ["O", 0.9901, 0.0829, 0.7809], ["Sc", 0.4699, 0.1437, 0.9343], ["O", 0.4446, 0.5668, 0.9192], ["N", 0.6931, 0.8963, 0.7998], ["O", 0.7807, 0.6541, 0.7942], ["Si", 0.1877, 0.5151, 0.6505], ["O", 0.6497, 0.9306, 0.8666], ["N", 0.5245, 0.4711, 0.9649], ["Sc", 0.5373, 0.6903, 0.8888], ["N", 0.3346, 0.1622, 0.957], ["Sc", 0.8698, 0.333, 0.6573], ["Sc", 0.8432, 0.838, 0.8124], ["Si", 0.9611, 0.7431, 0.721], ["O", 0.6056, 0.1316, 0.8946], ["O", 0.4567, 0.3073, 0.9059], ["O", 0.5333, 0.4802, 0.6363], ["Si", 0.8002, 0.342, 0.7766], ["O", 0.8976, 0.4408, 0.6926], ["O", 0.471, 0.9937, 0.8388], ["O", 0.7732, 0.2, 0.7938], ["O", 0.1821, 0.8874, 0.6364], ["Sc", 0.6625, 0.5698, 0.761], ["N", 0.9795, 0.0105, 0.6363], ["O", 0.1927, 0.3707, 0.6373], ["Si", 0.1899, 0.8974, 0.8864], ["O", 0.5448, 0.192, 0.7287], ["N", 0.7376, 0.426, 0.8892], ["O", 0.9184, 0.4699, 0.7962], ["Sc", 0.1529, 0.0218, 0.7784], ["O", 0.4665, 0.4107, 0.7527], ["O", 0.3772, 0.6981, 0.8672], ["N", 0.1837, 0.36, 0.9551], ["O", 0.4018, 0.695, 0.786], ["O", 0.9548, 0.0679, 0.8994], ["O", 0.8508, 0.6009, 0.7392], ["Sc", 0.8288, 0.3922, 0.9334], ["Sc", 0.9865, 0.8318, 0.6642], ["Sc", 0.9245, 0.8712, 0.9343], ["O", 0.0492, 0.8579, 0.7469], ["Sc", 0.3706, 0.1056, 0.8321], ["O", 0.6501, 0.27, 0.6372], ["Sc", 0.4613, 0.2257, 0.7621], ["Sc", 0.4579, 0.9166, 0.8794]]}, "definitions": "The barrier for holes is the channel's valence edge less the insulator's, and that for electrons is the insulator's conduction edge less the channel's. By our own rule, the glass's valence edge passes over one filled level for every 20 anions, which in oxides usually puts it 0.2 to 0.7 eV under the highest, and with nitrogen can put it further. Its conduction edge passes over up to as many empty levels that are spread over fewer than ten atoms.", "run_times": ["r²SCAN and HSE06 on the channel's crystal (4 atoms): 11 s on 16 vCPUs (Intel Xeon).", "melt, quench and vibrations of the glass with PET-MAD, 6 runs (112 atoms): 2,162 to 3,816 s each on 4 vCPUs (AMD EPYC).", "r²SCAN relaxation of the glass in the DFT code, 6 runs (112 atoms): 128 to 988 s each on 16 vCPUs (AMD EPYC, Intel Xeon).", "levels of the glass in the DFT code, once with HSE06 and twice with dielectric-dependent PBE0, 6 runs (112 atoms): 221 to 437 s each on 16 vCPUs (AMD EPYC).", "melt and quench of the insulator on the channel with PET-MAD, 10 runs (298 atoms): 1,197 to 2,655 s each on 16 vCPUs (AMD EPYC, Intel Xeon).", "r²SCAN relaxation of the stack in the DFT code, 10 runs (388 atoms): 313 to 947 s each on 16 vCPUs (AMD EPYC, Intel Xeon)."]}